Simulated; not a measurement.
{"formula": "Ti2O3", "space_group": "Immm", "property": "refractive index and optical absorption", "method": {"name": "r²SCAN+U by independent particles, moved to HSE06's gap, without excitons, local fields, phonons or spin–orbit coupling", "program": "dft", "known_error": "We have no test on magnets, and in our tests on 54 other crystals with direct gaps over 1.2 eV, it missed the refractive index measured below the gap by 3% on average."}, "notes": ["HSE06 can hold up moments and open a false gap in a compound that is really a metal, as many with one d electron or a mixed valence are.", "The onsets share the error of HSE06's gap. In our tests on seven magnetic oxides of Ti or V, HSE06's gap was 0.9 to 2.2 eV wider than the measured one.", "The remaining notes are on the crystal's structure and ground state.", "r²SCAN+U can choose the wrong magnetic order, or give one to a crystal that really has none.", "A U can give moments to a compound with one d electron that really has none, as it does the metal SrVO₃, and VO₂, whose ions really pair."], "caution": "Some of these results are doubtful; see the notes after them.", "structure": {"cell": {"a": 3.062, "b": 3.835, "c": 9.599}, "sites": [["Ti", "4i", 0, 0, 0.147], ["O", "2b", 0, 0.5, 0.5], ["O", "4j", 0.5, 0, 0.3042]], "relaxed_in": "r²SCAN+U (U = 1.4 eV on Ti)", "starting_structure": "a calculated one from the Open Quantum Materials Database"}, "values": {"refractive_index_at_long_wavelengths": 2.2, "electronic_permittivity": 4.85, "refractive_index_at_589_nm": 2.33, "refractive_index_at_589_nm_by_polarisation": {"along a": 2.3, "along b": 2.32, "along c": 2.38}, "birefringence_at_long_wavelengths": 0.05, "birefringence_at_589_nm": 0.077, "abbe_number": null, "onset_of_direct_absorption_at_1_per_μm_eV": 1.96, "onset_above_band_gap_eV": 0.42, "onset_of_direct_absorption_at_10_per_μm_eV": 4.06, "direct_absorption_at_589_nm_per_μm": 2.1, "efficiency_of_an_ideal_solar_cell_0.5_μm_thick_by_direct_absorption_percent": 18.5}, "measured": ["Measured on Ti2O3 (R-3c): electronic permittivity 31.2 (in the basal plane, IR reflectance oscillator fit).", "Measured on Ti2O3 (R-3c): electronic permittivity 27.7 (along c, IR reflectance oscillator fit)."], "ground_state": {"method": "r²SCAN+U", "program": "dft", "energy_above_hull_meV_per_atom": 0, "magnetic_order": "antiferromagnetic"}, "notes_on_the_results": {"notes": ["Every transition is moved up by 0.84 eV, which makes the least direct gap 1.60 eV, as in HSE06. The band gap in HSE06 is 1.54 eV, and without phonons nothing is absorbed between the two.", "The transition across r²SCAN+U's least direct gap is forbidden or nearly so: its Kane energy 2|p|²/m is under 0.01 eV. No transition at that point up to 3.0 eV higher has a mean Kane energy of 1 eV.", "Direct absorption that is under 1 per μm, but can still matter in a thick piece, begins at the least direct gap of 1.60 eV.", "Some polarisation reaches 1 per μm at 1.70 eV, and at 2.07 eV all of them do, a spread of 0.38 eV. By axis, it is first reached at 1.99 eV along a, 1.70 eV along b and 2.07 eV along c. In between, the strongest absorption falls back to 0.72 per μm, at 1.83 eV.", "Up to 9 eV, the mean ε₂, smoothed by 0.1 eV, has peaks of 3.5 at 4.5 eV and 5.2 at 6.9 eV.", "Light of 589 nm lies above the direct gap, so the index there is the real part of a complex one, which we haven't tested and which can change fast with the wavelength. The mean index rises by 0.0029 from 656 to 486 nm, for an Abbe number of 460.6, which doesn't count, since the crystal absorbs at or near those wavelengths.", "Sunlight (AM1.5G) offers 27.5 mA/cm² above the band gap of 1.54 eV, of which a film 500 nm thick on a mirror, with no reflection at its front, absorbs 16.3 by direct transitions. With only the radiative loss of a perfect absorber with that gap, a film's efficiency would be 18.5%. That is as uncertain as the absorption near the edge.", "The shift exceeds the gap that it corrects, so the strength of the absorption near the edge is uncertain. Where that absorption is strong, the index is uncertain too, even at long wavelengths. In a magnet one shift for all transitions is crude, and those within an ion's own shell, which colour many such crystals, are missing."]}, "run_times": {"this_property": ["HSE06 single point with band energies (20 atoms, 54 k-points, bands at 7 k-points, spin-polarised): 53 s on 16 vCPUs (AMD EPYC).", "r²SCAN+U single point with independent-particle optics (20 atoms, 168 k-points, 84-point k-mesh for the optics, 177 bands, k·p interpolation between the k-points, spin-polarised): 62 s on 16 vCPUs (AMD EPYC).", "r²SCAN+U single point with independent-particle optics (20 atoms, 168 k-points, 1 k-point for the optics, 65 empty bands, spin-polarised): 28 s on 16 vCPUs (AMD EPYC).", "Together these used 38 vCPU-minutes."]}}